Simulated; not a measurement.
{"formula": "C25H34O3", "space_group": "P1", "property": "band gap under pressure", "method": {"name": "r²SCAN+rVV10, from cells of slightly less and more volume with the shape and atoms relaxed, at 0 K", "program": "dft", "known_error": "In our tests of r²SCAN on nine mostly stiff crystals without moments, the gap's dE/d ln V was on average 1.0 eV from the measured one and its dE/dP 7 meV per GPa, though a soft crystal's error per GPa can be many times that."}, "notes": ["Its molecules, chains or layers are only weakly bound to one another, so the modulus, and any slope per GPa, is rough.", "The remaining notes are on the crystal's structure and ground state.", "In a crystal of molecules, the gap in r²SCAN+rVV10 was typically 35 to 45% narrower than by G₀W₀ in our tests."], "caution": "Some of these results are doubtful; see the notes after them.", "structure": {"cell": {"a": 6.083, "b": 6.738, "c": 13.559, "alpha": 81.52, "beta": 77.27, "gamma": 70.8}, "sites": [["C", "1a", 0, 0, 0], ["C", "1a", -0.0179, 0.4858, 0.523], ["C", "1a", 0.0412, 0.2242, 0.8381], ["C", "1a", 0.1046, 0.8569, 0.4379], ["C", "1a", 0.1652, 0.0302, 0.9008], ["C", "1a", 0.1744, 0.4733, 0.9144], ["C", "1a", 0.2365, 0.4876, 0.4948], ["C", "1a", 0.387, 0.3556, 0.5675], ["C", "1a", 0.4628, 0.1303, 0.581], ["C", "1a", 0.4543, 0.5218, 0.1346], ["C", "1a", 0.4737, 0.4224, 0.6363], ["C", "1a", 0.5535, 0.0644, 0.144], ["C", "1a", 0.5917, 0.078, 0.6561], ["C", "1a", 0.5966, 0.5355, 0.0302], ["C", "1a", 0.6038, 0.3723, 0.2082], ["C", "1a", 0.7374, 0.1587, 0.1626], ["C", "1a", 0.7564, 0.9869, 0.3461], ["C", "1a", 0.7659, 0.4765, 0.2375], ["C", "1a", 0.8029, 0.3926, 0.997], ["C", "1a", 0.8313, 0.6093, 0.8269], ["C", "1a", 0.8367, 0.6493, 0.4572], ["C", "1a", 0.8872, 0.004, 0.2364], ["C", "1a", 0.9065, 0.1943, 0.0621], ["C", "1a", 0.9002, 0.8182, 0.4118], ["C", "1a", 0.958, 0.4251, 0.895], ["H", "1a", 0.0435, 0.0501, 0.2366], ["H", "1a", 0.0619, 0.213, 0.0841], ["H", "1a", 0.0881, 0.8626, 0.0467], ["H", "1a", 0.1174, 0.6151, 0.9548], ["H", "1a", 0.1568, 0.2485, 0.7663], ["H", "1a", 0.2182, 0.891, 0.8582], ["H", "1a", 0.2823, 0.3466, 0.9593], ["H", "1a", 0.2888, 0.4982, 0.8424], ["H", "1a", 0.329, 0.0449, 0.9157], ["H", "1a", 0.3093, 0.434, 0.4183], ["H", "1a", 0.2995, 0.4733, 0.1331], ["H", "1a", 0.4237, 0.0248, 0.5395], ["H", "1a", 0.381, 0.6794, 0.1626], ["H", "1a", 0.4133, 0.0724, 0.2109], ["H", "1a", 0.4709, 0.1495, 0.0799], ["H", "1a", 0.4635, 0.5762, 0.6539], ["H", "1a", 0.4819, 0.3409, 0.2768], ["H", "1a", 0.5272, 0.6741, 0.981], ["H", "1a", 0.6334, 0.8995, 0.1276], ["H", "1a", 0.5895, 0.9558, 0.3492], ["H", "1a", 0.6844, 0.9307, 0.6927], ["H", "1a", 0.6722, 0.5868, 0.8115], ["H", "1a", 0.6706, 0.6335, 0.4483], ["H", "1a", 0.66, 0.6204, 0.2743], ["H", "1a", 0.7123, 0.1369, 0.3792], ["H", "1a", 0.78, 0.7597, 0.8604], ["H", "1a", 0.8496, 0.9669, 0.9816], ["H", "1a", 0.8776, 0.3743, 0.2896], ["H", "1a", 0.8862, 0.2002, 0.8189], ["H", "1a", 0.8817, 0.5222, 0.1704], ["H", "1a", 0.9522, 0.6199, 0.7548], ["H", "1a", 0.9134, 0.5126, 0.6034], ["H", "1a", 0.9522, 0.8471, 0.2083], ["H", "1a", 0.9769, 0.329, 0.5137], ["O", "1a", 0.1446, 1.0252, 0.4199], ["O", "1a", 0.2486, 0.7006, 0.4909], ["O", "1a", 0.6002, 0.2545, 0.6908]], "relaxed_in": "r²SCAN+rVV10", "starting_structure": "a measured one from the Crystallography Open Database"}, "values": {"gap_slope_with_pressure_meV_per_GPa": -91.5, "gap_slope_with_log_volume_eV": 0.97, "least_direct_gap_slope_with_log_volume_eV": 1.02, "hydrostatic_bulk_modulus_GPa": 10.6}, "ground_state": {"method": "r²SCAN+rVV10", "program": "dft", "energy_above_hull_meV_per_atom": 138, "band_gap_eV": 3.18, "magnetic_order": "none"}, "notes_on_the_results": {"notes": ["With 2% less and more volume (steps of 0.02 in ln V), and the shape and atoms relaxed, the pressure changes by +0.23 and −0.19 GPa, which is a bulk modulus of 10.6 GPa. Each 1% of volume changes a by 0.34%, b by 0.43% and c by 0.26%, and the angles too.", "The r²SCAN+rVV10 gap changes by −20 meV when squeezed and by +18 meV when stretched, so dE/d ln V is 0.97 eV and dE/dP is −91.5 meV per GPa.", "The least direct gap changes by −21 meV when squeezed and by +20 meV when stretched, so its dE/d ln V is 1.02 eV and its dE/dP is −96.3 meV per GPa.", "A slope of under 1 eV in the volume is within the method's error, so even its sign is unsure.", "The remaining notes are on the crystal's structure and ground state.", "Its volume ends 6% smaller than in the measured structure from which it began. The calculation leaves out thermal and zero-point expansion."]}, "run_times": {"this_property": ["r²SCAN+rVV10 relaxation in a fixed cell, 11 runs (62 atoms, 90 k-points): from 38 s (1 step) to 4.5 min (10 steps) on 16 vCPUs (Intel Xeon), summing to 31 min.", "r²SCAN+rVV10 single point with band energies, 3 runs (62 atoms, 24 k-points): from 16 s (bands at 37 k-points) to 23 s (bands at 61 k-points) on 16 vCPUs (Intel Xeon), summing to 59 s.", "Together these used 8.4 vCPU-hours."]}}